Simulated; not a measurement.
{"formula": "Bi2Si2O7", "space_group": "C2/m", "property": "Seebeck coefficient against doping and temperature", "of": {"carriers": "electrons"}, "method": {"name": "Boltzmann equation at a constant relaxation time, on r²SCAN's bands with spin–orbit coupling", "program": "The DFT code and BoltzTraP2 26.3.1", "known_error": "In our only tests with gaps over 1 eV in r²SCAN, on three oxides and TiCoSb, whose gaps reach 2.2 eV, it fell short of all 14 measured coefficients, typically by a third."}, "notes": ["BoltzTraP2 interpolated the bands from 189 k-points that symmetry leaves distinct, and misses further points near the edges by about 1 meV.", "Each mass is that of one parabolic band with as many electrons and the same conductivity or Seebeck coefficient.", "The values without an axis are for grains of all orientations side by side. In so low a symmetry the axes are the conductivity's principal ones, which are found anew at each doping and temperature.", "While one sign of carrier conducts, the coefficient depends on how the relaxation time changes with energy, and not on its length. The second set of values has scattering in proportion to the density of states, which in doped crystals missed measurements by more, nearly always falling short, and sometimes had the wrong sign.", "The highest power factor is sought among the dopings of 10¹⁷ to 10²¹ per cm³ that give the coefficient the carriers' own sign, and leave the Fermi level within 0.5 eV of the gap.", "Doping only moves the Fermi level in the static crystal's bands, which is crude at 10²¹ per cm³. Phonon drag and polarons are left out, and whether the crystal can be so doped or so heated isn't calculated.", "The remaining notes are on the crystal's structure and ground state.", "With spin–orbit coupling a gap in r²SCAN is usually too narrow, so it needn't be nearer the real one than the gap without."], "values": {"net_doping_per_cm3": [1e+18, 1e+19, 1e+20, 1e+21], "seebeck_coefficient_microvolt_per_K": {"300 K": [-472, -277, -109, -28], "600 K": [-564, -367, -181, -56], "900 K": [-620, -422, -231, -81]}, "seebeck_coefficient_with_scattering_by_density_of_states_microvolt_per_K": {"300 K": [-418, -227, -72, -7], "600 K": [-509, -312, -131, -16], "900 K": [-560, -363, -173, -28]}, "seebeck_coefficient_by_axis_microvolt_per_K": {"best conducting": {"300 K": [-472, -278, -110, -29], "600 K": [-566, -369, -183, -58], "900 K": [-622, -424, -233, -83]}, "second": {"300 K": [-470, -275, -107, -25], "600 K": [-561, -364, -178, -50], "900 K": [-614, -416, -225, -73]}, "third": {"300 K": [-472, -278, -110, -31], "600 K": [-567, -370, -184, -61], "900 K": [-624, -427, -236, -88]}}, "conductivity_over_relaxation_time_1e18_per_ohm_m_s": {"300 K": [0.034, 0.34, 3.2, 24], "600 K": [0.032, 0.32, 3.1, 24], "900 K": [0.029, 0.29, 2.9, 22]}, "conductivity_over_relaxation_time_by_axis_1e18_per_ohm_m_s": {"best conducting": {"300 K": [0.046, 0.46, 4.4, 34], "600 K": [0.043, 0.43, 4.2, 33], "900 K": [0.04, 0.4, 3.9, 32]}, "second": {"300 K": [0.038, 0.38, 3.6, 25], "600 K": [0.035, 0.35, 3.3, 24], "900 K": [0.032, 0.32, 3.0, 22]}, "third": {"300 K": [0.018, 0.18, 1.7, 14], "600 K": [0.017, 0.17, 1.7, 14], "900 K": [0.016, 0.16, 1.6, 13]}}, "fermi_level_above_the_conduction_band_bottom_eV": {"300 K": [-0.08, -0.01, 0.08, 0.36], "600 K": [-0.21, -0.09, 0.06, 0.35], "900 K": [-0.37, -0.19, 0.01, 0.33]}, "conductivity_mass_in_electron_masses": {"300 K": [0.82, 0.83, 0.87, 1.2], "600 K": [0.88, 0.89, 0.92, 1.2], "900 K": [0.96, 0.96, 0.99, 1.3]}, "seebeck_mass_in_electron_masses": {"300 K": [0.84, 0.85, 0.86, 0.94], "600 K": [0.86, 0.87, 0.88, 0.94], "900 K": [0.89, 0.89, 0.9, 0.94]}, "highest_power_factor_over_relaxation_time_1e10_W_per_m_K2_s": {"300 K": 3.9, "600 K": 11, "900 K": 18}, "doping_at_that_power_factor_per_cm3": {"300 K": 6e+19, "600 K": 2e+20, "900 K": 3e+20}, "seebeck_coefficient_at_that_power_factor_microvolt_per_K": {"300 K": -137, "600 K": -139, "900 K": -146}, "gap_of_these_bands_eV": 2.28}, "structure": {"cell": {"a": 7.093, "b": 9.271, "c": 4.714, "beta": 99.98}, "sites": [["Bi", "4g", 0, 0.306, 0], ["Si", "4i", 0.2185, 0, 0.4285], ["O", "2c", 0, 0, 0.5], ["O", "4i", 0.3692, 0, 0.7355], ["O", "8j", 0.2503, 0.1455, 0.251]], "relaxed_in": "r²SCAN", "starting_structure": "a calculated one, made by putting other elements into a structure from the Materials Project or the Crystallography Open Database and relaxing it with the learned potential PET-OMat"}, "ground_state": {"method": "r²SCAN", "program": "dft", "energy_above_hull_meV_per_atom": 53, "magnetic_order": "none"}, "notes_on_the_results": {"notes": ["The bands have a gap of 2.28 eV, against a gap of 2.74 eV without spin–orbit coupling.", "Within 0.3 eV of their bottom, the conduction bands have minima at the zone-boundary point k = (0, 0, 0.5) (one valley). Here k is in the reciprocal axes of the conventional cell. Valleys with a barrier of under 15 meV between them count as one.", "The remaining notes are on the crystal's structure and ground state.", "Without spin–orbit coupling, a wide gap in r²SCAN of an oxide of Bi is typically within about 10% of the measured edge of absorption."]}, "run_times": {"this_property": ["r²SCAN+SOC single point with band energies, 2 runs (11 atoms, 75 k-points): 8 s (bands at 84 k-points) and 20 s (bands at 133 k-points) on 16 vCPUs (AMD EPYC).", "BoltzTraP2, band interpolation and Boltzmann transport (11 atoms, 5 bands, 189 irreducible k-points): 4 s on 4 vCPUs (AMD EPYC).", "BoltzTraP2, band interpolation and search for valleys (11 atoms, 5 bands, 189 irreducible k-points): 2 s on 4 vCPUs (AMD EPYC).", "Together these used 7.9 vCPU-minutes."]}}